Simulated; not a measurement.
{"formula": "Fe3CrSb2(PO4)6", "space_group": "R3", "property": "refractive index and optical absorption", "method": {"name": "r²SCAN+U by independent particles, moved to HSE06's gap, without excitons, local fields, phonons or spin–orbit coupling", "program": "dft", "known_error": "We have no test on magnets, and in our tests on 54 other crystals with direct gaps over 1.2 eV, it missed the refractive index measured below the gap by 3% on average."}, "notes": ["In a magnet one shift for all transitions is crude, and those within an ion's own shell, which colour many such crystals, are missing. If p, d or f levels of Sb form a band edge, spin–orbit coupling mixes them, which can brighten a weak or forbidden transition, though not one that parity forbids.", "The onsets share the error of HSE06's gap. In our tests on 44 magnetic insulators of 3d metals, HSE06 missed the measured gap, mostly an edge of absorption, by 0.7 eV on average, and was usually too wide.", "Coordinates of k are in the reciprocal axes of the conventional cell.", "The remaining notes are on the crystal's structure and ground state.", "In our tests on oxides, the gap in r²SCAN with a U missed measured ones by 0.5 eV on average, and was about as often too wide as too narrow.", "r²SCAN+U can choose the wrong magnetic order, or give one to a crystal that really has none."], "caution": "The crystal's structure or ground state is in some doubt; see the notes after the results.", "values": {"refractive_index_at_long_wavelengths": 1.81, "electronic_permittivity": 3.28, "refractive_index_at_589_nm": 1.86, "refractive_index_at_589_nm_by_polarisation": {"across c": 1.84, "along c": 1.89}, "birefringence_at_long_wavelengths": 0.048, "birefringence_at_589_nm": 0.05, "abbe_number": 23, "onset_of_direct_absorption_at_1_per_μm_eV": 3.58, "onset_above_band_gap_eV": 0.05, "onset_of_direct_absorption_at_10_per_μm_eV": 4.32, "direct_absorption_at_589_nm_per_μm": 0, "efficiency_of_an_ideal_solar_cell_0.5_μm_thick_by_direct_absorption_percent": 0.8}, "structure": {"cell": {"a": 8.57, "c": 22.176}, "sites": [["Fe", "3a", 0, 0, 0], ["Fe", "3a", 0, 0, 0.1973], ["Fe", "3a", 0, 0, 0.4995], ["Cr", "3a", 0, 0, 0.6984], ["Sb", "3a", 0, 0, 0.3611], ["Sb", "3a", 0, 0, 0.8624], ["P", "9b", 0.0414, 0.6676, 0.7594], ["P", "9b", 0.0436, 0.3768, 0.2603], ["O", "9b", 0.0264, 0.2101, 0.5357], ["O", "9b", 0.0277, 0.8161, 0.0353], ["O", "9b", 0.0149, 0.1872, 0.2569], ["O", "9b", 0.0161, 0.8305, 0.756], ["O", "9b", 0.1396, 0.6742, 0.8167], ["O", "9b", 0.1423, 0.4677, 0.3175], ["O", "9b", 0.1768, 0.4846, 0.5952], ["O", "9b", 0.1741, 0.6869, 0.0945]], "relaxed_in": "r²SCAN+U (U = 2.5 eV on Fe and 1 eV on Cr)", "starting_structure": "a calculated one from the Materials Project"}, "ground_state": {"method": "r²SCAN+U", "program": "dft", "energy_above_hull_meV_per_atom": 41, "magnetic_order": "ferrimagnetic", "kind_of_order_is_decided_in_this_method": false}, "notes_on_the_results": {"notes": ["Every transition is moved up by 1.24 eV, which makes the least direct gap 3.56 eV, as in HSE06. The band gap in HSE06 is 3.52 eV, and without a phonon or the flip of a spin nothing is absorbed between the two.", "The transition across r²SCAN+U's least direct gap, at a point near k = (0.29, 0.14, 1.24), is forbidden or nearly so: its Kane energy 2|p|²/m is under 0.01 eV. The first transition at that point whose mean Kane energy is 1 eV or more lies 2.41 eV higher.", "The polarisations' onsets lie close together: their spread, from where one reaches 1 per μm to where all do, is 0.01 eV.", "Up to 11 eV, the mean ε₂, smoothed by 0.1 eV, has peaks of 0.33 at 3.7 eV, 2.9 at 5.9 eV, 2.4 at 7.1 eV and 2.4 at 8.8 eV.", "The remaining notes are on the crystal's structure and ground state.", "The magnetic order is undecided, since the lowest states are too close to rank with confidence."]}, "run_times": {"this_property": ["HSE06 single point with band energies (36 atoms, 16 k-points, bands at 3 k-points, spin-polarised): 2.4 min on 16 vCPUs (AMD EPYC).", "r²SCAN+U single point with independent-particle optics (36 atoms, 108 k-points, 257 bands, k·p interpolation between the k-points, spin-polarised): 2.6 min on 16 vCPUs (AMD EPYC).", "r²SCAN+U single point with independent-particle optics (36 atoms, 108 k-points, 1 k-point for the optics, 70 empty bands, spin-polarised): 3.2 min on 16 vCPUs (Intel Xeon).", "Together these used 2.2 vCPU-hours."]}}